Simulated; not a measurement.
{"formula": "Li4Mn3Ti3Sn2O16", "space_group": "Cm", "property": "electric field gradients and quadrupole couplings", "method": {"name": "r²SCAN+U (U = 1.7 eV on Mn and 1.4 eV on Ti)", "program": "dft", "known_error": "In our tests on 74 crystals, none a known magnet or with a U, 83 quadrupole couplings lay typically 10% from the measured ones, but small ones can be far off, and in four salts with nearly degenerate d orbitals Fe's Mössbauer splittings were mostly 1.6 to 3 times too large."}, "notes": ["The gradients are for atoms at rest. Vzz is the tensor's principal value of largest size. A coupling is the size of eQVzz/h, for the isotope's tabulated quadrupole moment Q (Stone, IAEA, INDC(NDS)-0833, 2021). A site's number counts its element's sites in the structure's order.", "Spin–orbit coupling is left out, which can move the gradients at and beside Sn. In our tests it moved some heavy elements' by next to nothing, and Bi's in Bi₂Se₃ by over half.", "The gradients are those of the magnetic state, whose order, uneven filling of the orbitals or slight distortion can give a site a gradient or an asymmetry that the structure's symmetry forbids. Where it makes a site's atoms differ, the largest is given. An NQR line leaves out the hyperfine field of that order, which would split it.", "The remaining notes are on the crystal's structure and ground state.", "In our tests on oxides, the gap in r²SCAN with a U missed measured ones by 0.5 eV on average, and was about as often too wide as too narrow.", "r²SCAN+U can choose the wrong magnetic order, or give one to a crystal that really has none."], "caution": "Some of these results are doubtful; see the notes after them.", "structure": {"cell": {"a": 10.566, "b": 5.87, "c": 9.715, "beta": 92.15}, "sites": [["Li", "2a", 0, 0, 0], ["Li", "2a", 0.0131, 0, 0.5029], ["Li", "2a", 0.3345, 0, 0.4097], ["Li", "2a", 0.6616, 0, 0.9085], ["Mn", "2a", 0.8354, 0, 0.2232], ["Mn", "4b", 0.4181, 0.246, 0.7218], ["Ti", "2a", 0.1718, 0, 0.7302], ["Ti", "4b", 0.0907, 0.2532, 0.225], ["Sn", "2a", 0.3378, 0, 1.0004], ["Sn", "2a", 0.6766, 0, 0.5019], ["O", "2a", 0.003, 0, 0.8132], ["O", "2a", 0.0159, 0, 0.3179], ["O", "2a", 0.1688, 0, 0.1151], ["O", "2a", 0.3349, 0, 0.6233], ["O", "2a", 0.4788, 0, 0.8438], ["O", "2a", 0.5232, 0, 0.345], ["O", "2a", 0.6551, 0, 0.1159], ["O", "2a", 0.8523, 0, 0.6046], ["O", "4b", 0.0989, 0.2411, 0.6103], ["O", "4b", 0.2354, 0.2671, 0.3545], ["O", "4b", 0.2506, 0.2201, 0.8559], ["O", "4b", 0.432, 0.2506, 0.1048]], "relaxed_in": "r²SCAN+U (U = 1.7 eV on Mn and 1.4 eV on Ti)", "starting_structure": "a calculated one from the Materials Project"}, "values": {"sites": {"Li1": {"Vzz_1e21_V_per_m2": 0.115, "asymmetry": 0.73, "isotope": "7Li", "quadrupole_coupling_size_MHz": 0.111, "highest_NQR_line_MHz": 0.06}, "Li2": {"Vzz_1e21_V_per_m2": -0.067, "asymmetry": 0.01, "isotope": "7Li", "quadrupole_coupling_size_MHz": 0.065, "highest_NQR_line_MHz": 0.033}, "Li3": {"Vzz_1e21_V_per_m2": 0.085, "asymmetry": 0.25, "isotope": "7Li", "quadrupole_coupling_size_MHz": 0.082, "highest_NQR_line_MHz": 0.042}, "Li4": {"Vzz_1e21_V_per_m2": 0.071, "asymmetry": 0.15, "isotope": "7Li", "quadrupole_coupling_size_MHz": 0.069, "highest_NQR_line_MHz": 0.034}, "Mn1": {"Vzz_1e21_V_per_m2": -3.85, "asymmetry": 0.04, "Vzz_axis": "at 39° to its shortest bond (to O)", "isotope": "55Mn", "quadrupole_coupling_size_MHz": 30.7, "highest_NQR_line_MHz": 9.22}, "Mn2": {"Vzz_1e21_V_per_m2": 4.02, "asymmetry": 0.64, "isotope": "55Mn", "quadrupole_coupling_size_MHz": 32.1, "highest_NQR_line_MHz": 9.01}, "Ti1": {"Vzz_1e21_V_per_m2": 4.09, "asymmetry": 0.36, "isotope": "49Ti", "quadrupole_coupling_size_MHz": 24.4, "highest_NQR_line_MHz": 5.17}, "Ti2": {"Vzz_1e21_V_per_m2": 4.05, "asymmetry": 0.79, "isotope": "49Ti", "quadrupole_coupling_size_MHz": 24.2, "highest_NQR_line_MHz": 4.83}, "Sn1": {"Vzz_1e21_V_per_m2": 10.7, "asymmetry": 0.43}, "Sn2": {"Vzz_1e21_V_per_m2": 7.46, "asymmetry": 0.01}, "O1": {"Vzz_1e21_V_per_m2": -3.51, "asymmetry": 0.7, "isotope": "17O", "quadrupole_coupling_size_MHz": 2.17, "highest_NQR_line_MHz": 0.605}, "O2": {"Vzz_1e21_V_per_m2": -1.28, "asymmetry": 0.3, "isotope": "17O", "quadrupole_coupling_size_MHz": 0.795, "highest_NQR_line_MHz": 0.234}, "O3": {"Vzz_1e21_V_per_m2": 5.32, "asymmetry": 0.46, "isotope": "17O", "quadrupole_coupling_size_MHz": 3.29, "highest_NQR_line_MHz": 0.951}, "O4": {"Vzz_1e21_V_per_m2": -2.89, "asymmetry": 0.81, "isotope": "17O", "quadrupole_coupling_size_MHz": 1.79, "highest_NQR_line_MHz": 0.487}, "O5": {"Vzz_1e21_V_per_m2": -4.21, "asymmetry": 0.14, "isotope": "17O", "quadrupole_coupling_size_MHz": 2.6, "highest_NQR_line_MHz": 0.778}, "O6": {"Vzz_1e21_V_per_m2": 2.22, "asymmetry": 0.69, "isotope": "17O", "quadrupole_coupling_size_MHz": 1.37, "highest_NQR_line_MHz": 0.383}, "O7": {"Vzz_1e21_V_per_m2": -1.06, "asymmetry": 0.28, "isotope": "17O", "quadrupole_coupling_size_MHz": 0.653, "highest_NQR_line_MHz": 0.193}, "O8": {"Vzz_1e21_V_per_m2": -6.09, "asymmetry": 0.66, "isotope": "17O", "quadrupole_coupling_size_MHz": 3.77, "highest_NQR_line_MHz": 1.06}, "O9": {"Vzz_1e21_V_per_m2": 6.49, "asymmetry": 0.44, "isotope": "17O", "quadrupole_coupling_size_MHz": 4.02, "highest_NQR_line_MHz": 1.16}, "O10": {"Vzz_1e21_V_per_m2": 4.16, "asymmetry": 0.45, "isotope": "17O", "quadrupole_coupling_size_MHz": 2.58, "highest_NQR_line_MHz": 0.746}, "O11": {"Vzz_1e21_V_per_m2": 3.38, "asymmetry": 0.63, "isotope": "17O", "quadrupole_coupling_size_MHz": 2.09, "highest_NQR_line_MHz": 0.589}, "O12": {"Vzz_1e21_V_per_m2": 6.53, "asymmetry": 0.1, "isotope": "17O", "quadrupole_coupling_size_MHz": 4.04, "highest_NQR_line_MHz": 1.21}}}, "ground_state": {"method": "r²SCAN+U", "program": "dft", "energy_above_hull_meV_per_atom": 37, "magnetic_order": "ferrimagnetic", "kind_of_order_is_decided_in_this_method": false}, "notes_on_the_results": {"notes": ["By Löwdin's projections, Mn1's d orbitals hold 5.25 electrons, and dxy + dx²−y² − (dxz + dyz)/2 − dz² is −0.05, with z along the axis of Vzz; Mn2's d orbitals hold 5.04 electrons, and dxy + dx²−y² − (dxz + dyz)/2 − dz² is +0.23, with z along the axis of Vzz. These counts move charge from anions to cations, so they compare only between sites with like neighbours, and to about 0.03 electron. A positive imbalance makes Vzz more positive, but uneven p orbitals, which aren't counted, often outweigh it.", "Where the asymmetry is near 1, Vzz's sign and axis say little.", "The remaining notes are on the crystal's structure and ground state.", "The magnetic order is undecided, since most of the net moment is that of Mn spins, alone or in chains or layers, on which the other spins' couplings largely cancel, and no order was obtained that differs only in that these alternate.", "The electrons with a U may settle in several states, and this is the lowest that a search found in this cell."]}, "run_times": {"this_property": ["r²SCAN+U single point with electric field gradients (28 atoms, 128 k-points, spin-polarised): 2.0 min on 16 vCPUs (Intel Xeon).", "r²SCAN+U single point (28 atoms, 128 k-points, spin-polarised): 63 s on 16 vCPUs (AMD EPYC).", "Together these used 48 vCPU-minutes."]}}